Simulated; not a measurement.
{"material": "amorphous SiO₂/largely crystalline HfO₂ with an oxide layer of 50% Mo and 50% Zr", "family": "dipole layers between amorphous silica and largely crystalline hafnia", "design": {"dopant": "Zr", "codopant": "Mo", "share": 50}, "added_cations_1e14_per_cm2": {"Mo": 3.63, "Zr": 3.63}, "method": "Learned potentials made this structure. NEP89 quenched the two films, and PET-MAD relaxed them, and then, with every mass set to 25 u, melted the middle of the stack at 5000 K, held it at 3200 K for 4.5 ps, cooled it to 1400 K in 9 ps and then to 100 K, and relaxed it. r²SCAN at 500 eV (PAW, Γ point, dipole correction) then relaxed it for up to 12 steps, towards 0.12 eV/Å. Atoms tagged 0 stayed where the potentials put them, and those tagged 2 moved as one body. The undoped stacks' and crystalline oxides' values were calculated beforehand in the DFT code, with the same PAW files. A threshold shift is the vacuum step of a blank, which is the same stack with a layer of HfO₂, less this stack's.", "check_against_measurements": "This method missed its check: for six elements, differences between mean shifts were 0.32 V off, where 0.25 was allowed and predicting no change gives 0.44. That supports a large change's direction, and not its size. The other quantities are unchecked. No measured shift was compared for Mo. No measured shift was compared for Zr.", "limits": "There is no silicon channel, gate metal or fixed charge, and the layer was put at the interface by hand. The potentials have no explicit long-range electrostatics. PET-MAD's energies favour large dipoles more than r²SCAN's do, so it probably exaggerates differences between layers. The slab's free faces can set its gap. The melt's height is fixed by an assumed volume for each oxide, which the added thickness mostly repeats.", "note": "This is one small glass. Its step scatters from glass to glass by 0.6 to 1.2 V, depending on the layer, so only the mean of many is a prediction. A state's shares are as the DFT code divides it among the atoms, and another division would give other shares.", "zero_of_the_shifts": "The blank only adds HfO₂ to HfO₂, which should shift nothing, yet its vacuum step lies 0.26 ± 0.05 V from that of the stack with no layer, for an unknown cause. So the zero of these shifts is unsure by about that much, and those from the blank were mostly more negative than the measured ones. This layer's mean shift is negative from the blank and positive from the stack with no layer, so the calculation doesn't show which way it moves a threshold.", "threshold_shift_of_all_cells_V": {"mean": -0.153, "standard_error": 0.071, "cells": 123, "mean_from_the_stack_with_no_layer": 0.115}, "r2SCAN": {"vacuum_step_hafnia_less_silica_eV": -1.699, "slab_gap_eV": 2.596, "highest_filled_state_shares": {"O": 0.96, "Si": 0.04, "Hf": 0.0, "Zr": 0.0, "Mo": 0.0}, "lowest_empty_state_shares": {"O": 0.41, "Si": 0.0, "Hf": 0.01, "Zr": 0.04, "Mo": 0.54}, "threshold_shift_V": 0.073, "largest_force_left_eV_per_angstrom": 0.119, "dopants": {"Mo": {"effective_coordination_number": 4.04, "oxygen_bond_angstrom": 1.807, "share_of_its_oxygens_on_Si": 0.28, "share_of_its_oxygens_on_Hf": 0.33}, "Zr": {"effective_coordination_number": 5.57, "oxygen_bond_angstrom": 2.087, "share_of_its_oxygens_on_Si": 0.12, "share_of_its_oxygens_on_Hf": 0.83}}, "Si_O_Si_bridges": 42, "oxygens_on_one_Si": 12, "O_O_bonds": 0}, "structure_from_the_learned_potentials": {"cell_angstrom": [10.5, 10.5, 30.0], "elements": "O Si O O O O O O O O O O O Si Si Si O O Si Si O O O O Si Si O Si Si O Si O Si O O O O Si O Si Si O O O Si O O O O O Si O O O O O O O Si O Si O Si O O Si Si Si Si O O O O Hf O O O Hf O O O Hf O O Hf O O Hf Hf O O Hf O O O O Hf O O O O Hf Hf O Hf O Hf Hf O Hf O O O Hf O O Hf O O Hf O O O Hf Hf O Hf O O O O Hf Hf O O Hf O O O O O Hf O O Zr Mo Mo O O O O O O O O O Mo Zr O O O O Zr Zr O Mo O O O O O O", "tags": "1001100011101111001100100000111001101100011111010110100111100001110011001211212221112211222111111221212222212112122211212211211122122112211122211111111111111111111111111111", "positions_angstrom": [[7.537, 9.519, 11.827], [8.002, 7.991, 6.054], [7.133, 3.147, 7.425], [8.008, 6.462, 9.414], [0.653, 4.456, 9.615], [8.863, 3.274, 5.517], [6.727, 7.056, 5.667], [1.797, 2.548, 8.504], [7.481, 4.55, 17.611], [5.536, 5.636, 13.228], [1.228, 7.027, 10.368], [3.029, 1.208, 6.59], [10.089, 10.401, 11.759], [6.04, 10.126, 11.808], [3.981, 1.046, 16.355], [3.589, 9.068, 13.32], [7.755, 9.486, 5.392], [6.931, 1.698, 5.168], [6.523, 5.307, 11.99], [2.666, 7.231, 11.168], [6.109, 5.636, 7.8], [7.339, 0.576, 7.528], [8.228, 10.49, 16.62], [2.779, 5.827, 8.406], [5.842, 5.8, 6.213], [6.678, 1.872, 8.295], [9.803, 2.257, 7.973], [6.895, 0.259, 5.97], [4.692, 8.962, 9.437], [5.306, 6.657, 15.656], [5.96, 5.512, 14.787], [10.271, 7.116, 8.185], [10.006, 3.238, 6.654], [1.97, 4.302, 18.927], [6.708, 3.726, 11.882], [5.298, 10.439, 5.972], [5.879, 5.759, 10.58], [7.139, 2.255, 11.46], [10.113, 4.796, 7.1], [2.876, 5.554, 6.806], [8.895, 7.682, 8.844], [7.117, 2.058, 9.838], [8.609, 2.043, 12.07], [5.454, 10.076, 10.312], [9.083, 9.196, 11.522], [0.324, 9.882, 20.918], [8.03, 8.326, 7.639], [2.984, 5.61, 10.942], [1.516, 6.285, 6.221], [5.114, 9.222, 12.762], [10.118, 1.505, 11.938], [4.183, 9.732, 8.138], [6.14, 1.196, 12.174], [0.881, 2.665, 6.005], [4.234, 6.1, 6.082], [9.236, 8.72, 10.004], [0.412, 4.624, 21.0], [3.523, 8.275, 10.277], [1.818, 5.593, 9.739], [3.01, 3.944, 6.612], [10.464, 6.344, 6.761], [6.355, 4.455, 5.398], [4.367, 0.51, 7.176], [0.127, 1.147, 16.219], [0.176, 2.085, 10.545], [6.402, 6.39, 9.193], [2.219, 2.569, 6.924], [7.271, 3.165, 5.812], [0.389, 2.863, 9.19], [5.749, 7.839, 9.018], [9.401, 7.14, 5.755], [5.075, 1.674, 8.078], [3.994, 2.38, 17.302], [9.106, 10.061, 24.404], [1.716, 6.828, 18.886], [5.688, 9.62, 19.134], [5.606, 8.597, 23.01], [9.064, 0.478, 20.736], [2.106, 0.82, 22.824], [2.107, 3.346, 23.012], [7.356, 0.854, 24.78], [7.132, 3.394, 19.283], [7.376, 9.864, 20.978], [9.53, 7.04, 15.278], [7.355, 7.479, 23.3], [3.854, 6.105, 24.772], [1.737, 6.629, 16.097], [0.335, 8.388, 19.47], [2.106, 10.062, 24.405], [3.857, 8.913, 24.832], [9.104, 0.815, 22.821], [5.699, 0.555, 20.692], [3.901, 1.928, 21.123], [3.476, 1.93, 14.985], [2.847, 10.479, 13.128], [7.485, 7.19, 21.171], [3.848, 3.01, 19.365], [3.856, 0.855, 24.775], [2.106, 8.596, 23.013], [2.069, 1.768, 19.283], [5.607, 6.072, 22.819], [2.15, 0.409, 20.744], [3.856, 2.23, 23.305], [9.106, 3.34, 23.016], [5.606, 4.814, 24.401], [7.353, 3.665, 24.83], [3.854, 7.481, 23.302], [1.647, 0.8, 14.473], [7.355, 8.913, 24.827], [4.004, 8.482, 19.465], [3.955, 9.928, 20.942], [0.357, 3.662, 24.83], [7.176, 7.873, 17.343], [5.607, 10.064, 24.404], [9.108, 8.592, 23.012], [0.353, 6.103, 24.78], [7.307, 8.34, 19.483], [3.679, 7.175, 21.088], [9.109, 6.064, 22.819], [2.026, 5.794, 20.658], [2.1, 6.069, 22.822], [3.857, 3.664, 24.83], [0.275, 1.896, 21.201], [9.054, 5.667, 20.746], [0.356, 7.475, 23.306], [9.502, 8.11, 12.685], [5.499, 8.55, 16.245], [0.303, 7.168, 21.126], [0.357, 8.912, 24.832], [7.355, 6.106, 24.772], [3.906, 8.348, 17.425], [2.106, 4.813, 24.403], [7.355, 2.228, 23.306], [9.003, 6.898, 19.064], [3.632, 4.58, 20.846], [0.356, 2.227, 23.304], [5.606, 3.347, 23.01], [2.132, 9.37, 19.314], [3.585, 4.989, 17.007], [9.548, 1.464, 18.828], [5.609, 0.821, 22.823], [9.106, 4.812, 24.404], [0.354, 0.852, 24.776], [3.758, 8.682, 14.892], [0.39, 3.074, 19.605], [3.728, 3.818, 15.648], [9.717, 0.202, 17.366], [9.11, 3.975, 19.488], [3.076, 4.56, 14.292], [7.576, 5.656, 15.011], [1.551, 3.764, 16.235], [10.262, 5.31, 17.395], [9.046, 9.524, 19.141], [0.511, 1.83, 13.224], [2.607, 0.194, 16.488], [5.26, 0.109, 16.221], [8.449, 7.219, 13.908], [2.092, 8.692, 16.249], [7.9, 6.086, 12.442], [0.27, 9.105, 17.393], [5.67, 1.894, 19.209], [5.532, 4.007, 15.301], [5.405, 5.697, 20.725], [8.323, 6.15, 17.052], [2.78, 7.808, 12.659], [1.515, 5.251, 17.186], [7.216, 8.285, 14.459], [7.504, 1.937, 21.012], [5.586, 7.11, 19.362], [7.211, 4.685, 20.866], [1.054, 9.455, 14.79], [5.378, 4.365, 19.153]]}, "structure_after_r2SCAN": {"cell_angstrom": [10.5, 10.5, 30.0], "elements": "O Si O O O O O O O O O O O Si Si Si O O Si Si O O O O Si Si O Si Si O Si O Si O O O O Si O Si Si O O O Si O O O O O Si O O O O O O O Si O Si O Si O O Si Si Si Si O O O O Hf O O O Hf O O O Hf O O Hf O O Hf Hf O O Hf O O O O Hf O O O O Hf Hf O Hf O Hf Hf O Hf O O O Hf O O Hf O O Hf O O O Hf Hf O Hf O O O O Hf Hf O O Hf O O O O O Hf O O Zr Mo Mo O O O O O O O O O Mo Zr O O O O Zr Zr O Mo O O O O O O", "tags": "1001100011101111001100100000111001101100011111010110100111100001110011001211212221112211222111111221212222212112122211212211211122122112211122211111111111111111111111111111", "positions_angstrom": [[7.366, 9.419, 11.826], [8.002, 7.991, 6.054], [7.133, 3.147, 7.425], [7.996, 6.458, 9.411], [0.641, 4.405, 9.636], [8.863, 3.274, 5.517], [6.727, 7.056, 5.667], [1.797, 2.548, 8.504], [7.043, 4.21, 17.615], [5.21, 5.51, 13.149], [1.201, 6.977, 10.339], [3.029, 1.208, 6.59], [9.879, 10.371, 11.875], [5.905, 10.107, 11.857], [3.576, 0.899, 16.396], [3.399, 9.045, 13.334], [7.755, 9.486, 5.392], [6.931, 1.698, 5.168], [6.279, 5.245, 11.966], [2.631, 7.179, 11.136], [6.109, 5.636, 7.8], [7.339, 0.576, 7.528], [7.763, 10.042, 16.641], [2.779, 5.827, 8.406], [5.842, 5.8, 6.213], [6.678, 1.872, 8.295], [9.803, 2.257, 7.973], [6.895, 0.259, 5.97], [4.66, 8.95, 9.44], [4.882, 6.576, 15.547], [5.553, 5.405, 14.73], [10.271, 7.116, 8.185], [10.006, 3.238, 6.654], [1.545, 3.907, 18.966], [6.506, 3.679, 11.835], [5.298, 10.439, 5.972], [5.781, 5.758, 10.525], [7.043, 2.235, 11.456], [10.113, 4.796, 7.1], [2.876, 5.554, 6.806], [8.895, 7.682, 8.844], [7.078, 2.014, 9.843], [8.531, 2.125, 12.038], [5.31, 10.087, 10.37], [8.93, 9.121, 11.589], [-0.14, 9.442, 20.921], [8.03, 8.326, 7.639], [2.956, 5.56, 10.937], [1.516, 6.285, 6.221], [4.937, 9.281, 12.844], [10.0, 1.484, 11.933], [4.183, 9.732, 8.138], [6.093, 1.167, 12.218], [0.881, 2.665, 6.005], [4.234, 6.1, 6.082], [9.184, 8.682, 10.062], [-0.04, 4.179, 21.009], [3.499, 8.202, 10.238], [1.804, 5.546, 9.728], [3.01, 3.944, 6.612], [10.464, 6.344, 6.761], [6.355, 4.455, 5.398], [4.367, 0.51, 7.176], [-0.39, 0.805, 16.14], [0.144, 1.982, 10.532], [6.391, 6.408, 9.183], [2.219, 2.569, 6.924], [7.271, 3.165, 5.812], [0.38, 2.814, 9.2], [5.777, 7.88, 9.031], [9.401, 7.14, 5.755], [5.075, 1.674, 8.078], [3.567, 2.221, 17.347], [8.638, 9.581, 24.399], [1.274, 6.399, 18.893], [5.262, 9.221, 19.097], [5.138, 8.118, 23.006], [8.611, 0.055, 20.719], [1.638, 0.34, 22.819], [1.639, 2.866, 23.007], [6.889, 0.374, 24.775], [6.669, 3.004, 19.252], [6.926, 9.422, 20.98], [9.178, 6.8, 15.365], [6.888, 6.999, 23.295], [3.387, 5.625, 24.767], [1.259, 6.435, 16.167], [-0.134, 7.982, 19.468], [1.639, 9.583, 24.4], [3.39, 8.433, 24.827], [8.636, 0.335, 22.816], [5.255, 0.13, 20.675], [3.436, 1.472, 21.139], [3.127, 1.796, 15.02], [2.567, 10.404, 13.142], [7.002, 6.723, 21.161], [3.386, 2.631, 19.417], [3.389, 0.375, 24.77], [1.639, 8.116, 23.008], [1.63, 1.349, 19.292], [5.139, 5.592, 22.814], [1.698, -0.026, 20.737], [3.388, 1.75, 23.3], [8.638, 2.861, 23.011], [5.139, 4.334, 24.396], [6.885, 3.185, 24.825], [3.387, 7.001, 23.297], [1.327, 0.65, 14.483], [6.887, 8.433, 24.822], [3.563, 8.075, 19.452], [3.521, 9.492, 20.925], [-0.11, 3.182, 24.825], [6.758, 7.508, 17.372], [5.139, 9.584, 24.399], [8.64, 8.112, 23.007], [-0.114, 5.623, 24.775], [6.868, 7.92, 19.484], [3.217, 6.739, 21.073], [8.642, 5.584, 22.814], [1.584, 5.345, 20.675], [1.633, 5.589, 22.817], [3.389, 3.184, 24.825], [-0.189, 1.457, 21.183], [8.606, 5.223, 20.733], [-0.112, 6.996, 23.301], [9.269, 8.022, 12.766], [5.141, 8.397, 16.326], [-0.143, 6.73, 21.115], [-0.111, 8.432, 24.827], [6.888, 5.626, 24.767], [3.489, 8.098, 17.405], [1.638, 4.333, 24.398], [6.887, 1.748, 23.301], [8.574, 6.495, 19.078], [3.205, 4.15, 20.905], [-0.111, 1.747, 23.299], [5.138, 2.867, 23.005], [1.68, 8.934, 19.334], [3.153, 4.873, 17.031], [9.112, 1.052, 18.8], [5.141, 0.341, 22.818], [8.639, 4.332, 24.399], [-0.114, 0.372, 24.771], [3.464, 8.629, 14.908], [-0.051, 2.664, 19.592], [3.285, 3.701, 15.661], [9.278, -0.162, 17.32], [8.66, 3.551, 19.477], [2.618, 4.468, 14.331], [7.165, 5.506, 15.003], [1.211, 3.52, 16.299], [9.842, 4.969, 17.386], [8.601, 9.111, 19.13], [0.35, 1.831, 13.243], [2.197, 0.035, 16.483], [4.861, -0.04, 16.323], [8.179, 7.098, 13.956], [1.735, 8.479, 16.176], [7.627, 6.016, 12.486], [-0.106, 8.814, 17.382], [5.205, 1.499, 19.219], [5.084, 3.931, 15.292], [4.974, 5.296, 20.716], [7.911, 5.79, 17.023], [2.688, 7.762, 12.621], [1.107, 5.03, 17.247], [6.943, 8.161, 14.486], [7.047, 1.49, 21.004], [5.13, 6.711, 19.346], [6.761, 4.238, 20.858], [0.744, 9.275, 14.724], [4.918, 3.982, 19.152]]}, "run_times": ["melt and quench of 2 cells with the learned potential PET-MAD, 64 runs (172 atoms): 2,144 to 6,633 s each on 4 vCPUs (AMD EPYC, Intel Xeon).", "r²SCAN relaxation, 127 runs (172 atoms): 118 to 975 s each on 16 vCPUs (AMD EPYC, Intel Xeon).", "HSE06 single point, 4 runs (172 atoms): 532 to 841 s each on 16 vCPUs (AMD EPYC)."]}